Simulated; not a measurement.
{"formula": "Y2Co3Ni", "space_group": "R-3m", "property": "optical response and colour of a metal", "method": {"name": "r²SCAN", "program": "dft", "known_error": "In our tests on 21 metals, its reflectance near 633 nm missed the measured one by 4 percentage points in the median, but by 19 to 28 in copper, TiN and AuAl₂, and in an earlier test by 38 in VN."}, "notes": ["The spectrum is that of independent particles, without local fields or spin–orbit coupling. The free electrons' damping isn't calculated, but taken as 0.1 eV. The transitions between bands are smeared by 0.1 eV, and their lifetimes, which would smooth peaks and dips, are left out.", "A reflectance is a flat surface's at normal incidence, and the colour is that of its mirror reflection in daylight. They and ε are means over polarisations. The film is free-standing and has that mean ε, and the sunlight is AM1.5G. The sphere is far smaller than the wavelength, and a value for a range is a mean over photon energy.", "These are the figures of the magnetic order that is given, and can change much with that order. The plasma energy and colour can be far off if the moments are false.", "The lowest plasmon is taken as the first energy at which ε₁ rises through zero with an ε₂ under 2, or under 5 if that zero is sharp. The strongest peak of energy loss can lie far higher. Over 8 eV ε₁ often grazes zero, so the plasmon can be many eV wide, and another zero could have counted. Its energy hasn't been tested against measurement.", "The remaining notes are on the crystal's structure and ground state.", "r²SCAN puts the magnetic metals Cr, Fe and Co too low in energy beside many of their compounds, so one that has been made can seem unstable, most of all where that element is among its competing phases.", "r²SCAN can give a metal moments that are too large, or that the real one lacks, and can choose the wrong order."], "values": {"unscreened_plasma_energy_of_free_electrons_eV": 2.84, "least_unscreened_plasma_energy_over_polarisations_eV": 2.5, "polarisation_of_plasmon_and_onset": "across c", "lowest_plasmon_eV": 13.87, "interband_onset_eV": null, "reflectance_percent": {"450 nm": 56, "550 nm": 54, "633 nm": 56, "650 nm": 57}, "permittivity_at_633_nm": {"ε1": -1.8, "ε2": 21}, "interband_ε2": {"0.5 eV": 47, "0.75 eV": 53, "1 eV": 53, "1.25 eV": 43, "1.5 eV": 32, "2 eV": 20, "3 eV": 15, "5 eV": 7.2}, "plasmonic_quality_−ε1/ε2_at_633_nm": 0.09, "colour_CIELAB": {"L*": 79, "a*": 1, "b*": -1, "C*": 1}, "sunlight_absorbed_by_an_opaque_piece_percent": 40, "daylight_through_a_10_nm_film_percent": 22, "width_of_hyperbolic_range_eV": 0.0, "absorption_of_a_small_sphere_in_water_um2_per_um3": {"400 to 700 nm": 14, "700 to 1350 nm": 4.0}, "mean_interband_ε2_from_800_to_2500_nm": 47}, "structure": {"cell": {"a": 4.932, "c": 13.248}, "sites": [["Y", "6c", 0, 0, 0.3806], ["Co", "9d", 0.5, 0, 0.5], ["Ni", "3a", 0, 0, 0]], "relaxed_in": "r²SCAN", "starting_structure": "a calculated one from the Alexandria database"}, "ground_state": {"method": "r²SCAN", "program": "dft", "energy_above_hull_meV_per_atom": 33, "magnetic_order": "ferromagnetic"}, "notes_on_the_results": {"notes": ["The free electrons' plasma energy is 2.84 eV (3.0 across c and 2.5 along c). The plasmon is given for light polarised across c, where the crystal conducts best. That polarisation's ε₁ first rises through zero at 0.37 eV, but with an ε₂ of 50 that is too damped to count as a plasmon. The lowest zero that is sharp, or has little loss, is the plasmon at 13.87 eV.", "Up to 8 eV, the mean ε₂ of the transitions between bands has a local peak of 58 at 0.9 eV. For light polarised across c, the ε₂ of the transitions between bands is already over 1 at 0.3 eV, the lowest energy that is looked at, so no onset is given. A clear window, in which it stays under 1 just above the plasmon, is looked for only where the plasmon lies under 5 eV.", "The absorption of a small sphere of it in water has no strong, clear peak between 0.5 and 5 eV, but rises to 71 μm² per μm³ by 5 eV. The sphere's plasmon needs ε₁ near −3.5 and a small ε₂.", "From 2.05 eV to 2.35 eV, ε₁ is negative for one polarisation and positive for another, and that is the widest of several such stretches. But to count as hyperbolic it has to be larger in size than ε₂ in both, and no such range is 0.05 eV wide. Within that stretch it comes nearest at 2.24 eV, where ε is 1.2 + 22i across c and −0.89 + 18i along c."]}, "run_times": {"this_property": ["r²SCAN single point with independent-particle optics (6 atoms, 1,024 k-points, 107 bands, k·p interpolation between the k-points, spin-polarised): 2.7 min on 4 vCPUs (AMD EPYC)."]}}